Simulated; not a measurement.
{"formula": "Ca3Ce2UAs6", "space_group": "C2/m", "property": "orbital make-up of the electronic states", "method": {"name": "r²SCAN+rVV10, with Löwdin's projections of the states", "program": "our DFT code", "known_error": "In our tests on 61 crystals, our DFT code and VASP agreed within 0.05 eV on a centre and 1 point on a share nine times in ten, but another choice of orbitals often changes a share by 10 to 60% of itself, and typically moves a centre by 0.1 eV, or by 0.3 for an early metal's d and 0.7 for a metal's p."}, "notes": ["Our DFT code projects the states on free atoms' orbitals, made orthogonal by Löwdin's method, and our own script averages over energy, so counts and shares are approximate.", "A shell's centre is the mean energy of the middle 80% of its filled states, over all its element's atoms, and its marks are the means around their 10% and 90% points. Its count includes its share of the bonds, so a formally empty shell has one too.", "Energies are from the Fermi level, and states are counted down to −12 eV, or −17 for Ce 5d, U 6d, As 4s and As 4p. A shell may have gaps between its marks, so its centre is a mean and needn't be a level. Weight in a distant band can pull a mark far out, and the centre too.", "In reality the 5f states of U are much changed by spin–orbit coupling and by correlation, which are left out, so their figures are only a rough guide.", "Densities of states are of both spins, and are converged to about 5%, except beside narrow peaks and in dips. Those at the Fermi level are averaged over about 0.1 eV, so beside a steep edge they take in its tail.", "Most metals' empty p shells aren't projected on, so their neighbours' counts and shares take in part of that weight.", "The empty d shell of Ca is projected on for the shares, and not for the counts.", "The d shells of Ca, Ce and U are wide enough to take in part of the neighbours' states, so their weight in the filled states and at the Fermi level can be too high.", "These states are calculated without spin–orbit coupling, which would split Ce 4f.", "The remaining notes are on the crystal's structure and ground state.", "r²SCAN leaves the 4f electron of trivalent Ce at the Fermi level, which can make an insulator a metal. A partly filled 4f shell has several states in r²SCAN, and a calculation can end in one that is up to 0.1 eV per atom above the lowest.", "A partly filled 5f shell has several states in r²SCAN, and a calculation can end in one that is up to 0.1 eV per atom above the lowest, with another gap and another ranking of the magnetic orders. In our tests, r²SCAN's volumes for metals with moments on uranium ran from 4% too small to 7% too large.", "r²SCAN+rVV10 can give a metal moments that are too large, or that the real one lacks, and can choose the wrong order."], "caution": "The crystal's structure or ground state is in some doubt; see the notes after the results.", "structure": {"cell": {"a": 7.315, "b": 12.668, "c": 7.219, "beta": 109.76}, "sites": [["Ca", "2a", 0, 0, 0], ["Ca", "4g", 0, 0.3311, 0], ["Ce", "4h", 0, 0.1664, 0.5], ["U", "2d", 0, 0.5, 0.5], ["As", "4i", 0.257, 0, 0.7333], ["As", "8j", 0.2392, 0.3391, 0.7351]], "relaxed_in": "r²SCAN+rVV10", "starting_structure": "a calculated one from the Alexandria database"}, "values": {"filled_shells": {"Ce 5d": {"electrons_per_atom": 2.1, "centre_eV": null, "lower_mark_eV": null, "upper_mark_eV": -1.2}, "Ce 4f": {"electrons_per_atom": 1.0, "centre_eV": -0.53, "lower_mark_eV": -1.7, "upper_mark_eV": 0.0}, "U 6d": {"electrons_per_atom": 2.7, "centre_eV": null, "lower_mark_eV": null, "upper_mark_eV": -1.4}, "U 5f": {"electrons_per_atom": 2.8, "centre_eV": -0.94, "lower_mark_eV": -1.8, "upper_mark_eV": -0.7}, "As 4s": {"electrons_per_atom": 1.6, "centre_eV": -9.82, "lower_mark_eV": -10.3, "upper_mark_eV": -9.0}, "As 4p": {"electrons_per_atom": 4.1, "centre_eV": -1.78, "lower_mark_eV": -3.0, "upper_mark_eV": -0.9}}, "states_at_the_fermi_level_per_eV_per_atom": 0.89, "mean_states_per_eV_per_atom_in_ranges_from_the_fermi_level": {"−1.5 to 0 eV": 0.87, "−0.3 to 0 eV": 0.25, "0 to 0.3 eV": 0.31, "0 to 1.5 eV": 1.81}, "shares_at_the_fermi_level_percent": {"Ce 4f": 98, "As 4p": 1, "U 5f": 1}, "states_at_the_fermi_level_per_eV_per_atom_of_its_element": {"Ca 3d": 0.013, "Ce 5d": 0.015, "Ce 4f": 5.22, "U 6d": 0.012, "U 5f": 0.055, "As 4s": 0.0, "As 4p": 0.01}}, "ground_state": {"method": "r²SCAN+rVV10", "program": "our DFT code", "energy_above_hull_meV_per_atom": 3, "magnetic_order": "antiferromagnetic"}, "notes_on_the_results": {"notes": ["Part of Ce 5d lies far down, among the s bands, which pull its lower mark down to −9.2 eV, and can pull its centre too, which comes out at −2.69 eV, so neither is given as a value.", "Part of U 6d lies far down, among the s bands, which pull its lower mark down to −10.0 eV, and can pull its centre too, which comes out at −3.25 eV, so neither is given as a value.", "Within 1.5 eV of the Fermi level the density of states, per eV and atom and averaged over about 0.1 eV, is highest (4.51) at +1.20 eV. It stays above half of that from +0.98 to +1.38 eV. Unaveraged, it is under 0.002, as in a gap or a very light band, from about −0.52 to −0.07 eV.", "The remaining notes are on the crystal's structure and ground state.", "The ground state's moments on uranium are the spins alone, without the orbital moments that spin–orbit coupling brings. The real moments on uranium, and their order, may be quite different, and in many such metals they vanish.", "The ground state's Fermi level lies less than 0.1 eV above a gap of about 0.5 eV, with 2 electrons between them for every 24 atoms, and less than 0.1 eV below a gap of about 0.3 eV, with 2 holes between them for every 24 atoms. DFT can miss strong correlation in the 5f bands of uranium, so the real states at the Fermi level may be quite different."]}, "run_times": {"this_property": ["Our DFT code, r²SCAN+rVV10 single point with density of states, 2 runs (24 atoms, 108 k-points, 605-point k-mesh for the density of states, spin-polarised): 9.8 to 13 min each on 16 vCPUs (Intel Xeon).", "Of these, the runs added for the analysis of the shells (methods run: r²SCAN+rVV10) used 3.4 vCPU-hours.", "Of these, the runs added for the analysis of the Fermi level (methods run: r²SCAN+rVV10) used 2.6 vCPU-hours.", "A calculation may also rest on runs that weren't added for it."]}}